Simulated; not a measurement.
{"title": "On fluorinated bixbyite Y₂O₃(111), with 3.1 F per nm², one Y atom takes 3 I in exchange for the surface's halide", "sort": "ligand exchange", "process": "A model of a step in thermal atomic layer etching. Materials and reagents are varied systematically, so this pair needn't be a known or workable etch.", "surface": "fluorinated bixbyite Y₂O₃(111), with 3.1 F per nm². The reacting atom is one of the top Y atoms, chosen for its bonds to F. It starts with 3 O and 3 F as neighbours, of which no F is terminal.", "notation": "Each energy is that of its equation's right side less the left, so it's negative where energy is released. What isn't in square brackets is a gas.", "series": [{"series": "On fluorides and fluorinated surfaces, a metal atom takes 3 I in exchange for the surface's halide", "what_changes": "the surface", "here": "fluorinated bixbyite Y₂O₃(111), with 3.1 F per nm²"}, {"series": "On fluorinated bixbyite Y₂O₃(111), with 3.1 F per nm², one Y atom takes 3 of an anionic ligand in exchange for the surface's halide", "what_changes": "the ligand", "here": "I"}, {"series": "On fluorinated bixbyite Y₂O₃(111), with 3.1 F per nm², one Y atom takes one I after another", "what_changes": "their number", "here": 3}, {"series": "On fluorides and fluorinated surfaces, a metal atom takes as many I as its valence", "what_changes": "the surface", "here": "fluorinated bixbyite Y₂O₃(111), with 3.1 F per nm²"}], "method": {"slab": "The slab was cut from the bulk crystal, with 3 trilayers, of which the lowest is held. Some of the top layer's O were each exchanged for two F, at places that were sought with the learned potential PET-MAD and ranked in r²SCAN+rVV10. Its back has the same ending, which is held too. For this record DFT relaxed all but the 43 held atoms of the slab's 126 (Y₄₈O₆₆F₁₂), in a periodic cell of 14.97 by 14.97 Å at 120° (1.94 nm²) that is 27.5 Å high.", "dft": "Plane-wave PAW DFT in our DFT code, with a cutoff of 570 eV (around which the plane waves fade out), the Γ point alone, Gaussian smearing of 0.02 eV and a dipole correction. Each gas is one molecule in a box, at the same cutoff. Structures were converged on r²SCAN+rVV10's own forces, to 0.03 eV/Å unless a doubt says otherwise, by our optimiser, in which a learned potential only chooses the next point. Each energy is then a single point with a search for lower electronic states, magnetic ones included. The values in HSE06-D3(BJ), rev-vdW-DF2, RPBE and ωB97M-V are such single points on r²SCAN+rVV10's structures, and not those methods' own minima or saddles. RPBE has no dispersion term, so can put a state that dispersion binds, as it does a large adsorbed molecule, far too high.", "search": "Each changed surface was searched with the potential PET-MAD-S 1.6, learned from r²SCAN without spin, with D3(BJ) added, in 432 to 528 relaxations from random starts, short hot dynamics, ligands placed anew and hops of anions. Only forms in which every ligand is whole and bonded to the reacting atom, and no other metal atom has moved by over 1.6 Å, were counted. Those counts include a deeper search, from new starts and with more moves of anions, for the surface with 2 I on its Y atom and 2 F fewer, the surface with 3 I on its Y atom and 3 F fewer and the surface without its Y atom and 3 F. The vacancy was also searched without the limit on moves, which found nothing over 0.1 eV below the given form. More starts were then made from these states' forms and their relatives' (with other ligands, or more or fewer, on this slab or a like one), and most were first relaxed and ranked with a second learned potential. Such a start led DFT to the given form of [the surface without its Y atom and 3 F]. This record's counts and times leave out that ranking, and the starts that weren't kept. Molecules' shapes and spins were searched with the learned potential OrbMol-v2. DFT relaxed the lowest one or few of each, and its own lowest is given. A lower form may exist."}, "known_errors": ["This sort missed our check against the temperatures at which chlorosilanes and TiCl₄ begin to etch fluoride powders, which tests only an order. Over 17 cases, the energy of an atom's whole removal from one flat face in r²SCAN+rVV10 put 28 of 38 like pairs (74%) in the measured order, where the mark was 75% and chance gives 50%. Those cases rest on seven slabs, and no other ligand or sort of surface was tested.", "A search with twice the effort and another seed led DFT to a form of one of the changed surfaces over 0.1 eV lower in 11 of 46 repeated cases (by up to 1.33 eV). Those repeats were made without any deeper search. On halides, slabs with 1.5 to 2.1 times the atoms changed 12 cases' energies by 0.076 eV on average (2.1% of their mean size), and by at most 0.22. VASP, on the same structures and where it found the same total moments, changed 26 cases' energies by 0.035 eV on average (1.3% of their mean size), and by at most 0.18. A finer k-mesh changed 24 cases' energies by 0.007 eV on average (0.2% of their mean size), and by at most 0.08.", "With two or more ligands on the atom, one search alone can miss a far lower form. ", "Molecules and crystals passed our check of the changes between like cases, against measured or tabulated enthalpies, which include the vibrations that these energies lack. r²SCAN+rVV10's mean errors, with their shares of the enthalpies' mean size, were 0.17 eV (5%) for 19 sublimations of halides, 0.10 eV (9%) for 13 gaseous dimers and adducts, 0.31 eV (33%) for 9 gas reactions that each exchange two to four F for Cl (half of it from InF₃ alone) and 0.33 eV (35%) for 4 reactions that form gaseous acetylacetonates. In the first two groups its values mostly lie above the enthalpies. On r²SCAN+rVV10's structures the four shares were 4, 8, 50 and 52% in HSE06-D3(BJ); 11, 10, 39 and 46% in rev-vdW-DF2; 43, 42, 41 and 53% in RPBE; 4, 5, 35 and 24% in ωB97M-V.", "Energies are electronic ones, extrapolated to no smearing, with no zero-point, thermal or entropy terms and no spin–orbit coupling. They hold for this slab and coverage, and the slab's size wasn't varied for this case.", "These are differences between minima. No barrier was calculated, nor any decomposition of the ligands, and each gas is the one written molecule, though some would condense or form larger ones."], "values": [{"quantity": "energy to take up the last ligand from its acid", "definition": "[the surface with 2 I on its Y atom and 2 F fewer] + HI → [the surface with 3 I on its Y atom and 3 F fewer] + HF", "eV": {"r²SCAN+rVV10": 0.37, "HSE06-D3(BJ)": 0.01, "rev-vdW-DF2": 0.43, "RPBE": 0.66, "ωB97M-V": 0.31}, "agreement": "The 4 methods with dispersion agree on the sign, and span 0.42 eV, or 114% of r²SCAN+rVV10's value. RPBE, without dispersion, has the same sign as r²SCAN+rVV10."}, {"quantity": "energy for the atom to leave with its ligands", "definition": "[the surface with 3 I on its Y atom and 3 F fewer] → [the surface without its Y atom and 3 F] + YI₃", "eV": {"r²SCAN+rVV10": 8.1, "HSE06-D3(BJ)": 8.58, "rev-vdW-DF2": 7.25, "RPBE": 4.71, "ωB97M-V": 8.56}, "agreement": "The 4 methods with dispersion agree on the sign, and span 1.33 eV, or 16% of r²SCAN+rVV10's value. RPBE, without dispersion, has the same sign as r²SCAN+rVV10."}, {"quantity": "energy for the atom to leave as its plain halide", "definition": "[the starting surface] → [the surface without its Y atom and 3 F] + YF₃", "eV": {"r²SCAN+rVV10": 8.57, "HSE06-D3(BJ)": 8.31, "rev-vdW-DF2": 7.67, "RPBE": 5.84, "ωB97M-V": 8.84}, "agreement": "The 4 methods with dispersion agree on the sign, and span 1.17 eV, or 14% of r²SCAN+rVV10's value. RPBE, without dispersion, has the same sign as r²SCAN+rVV10."}, {"quantity": "energy of the whole removal from this site", "definition": "[the starting surface] + 3 HI → [the surface without its Y atom and 3 F] + YI₃ + 3 HF", "eV": {"r²SCAN+rVV10": 8.82, "HSE06-D3(BJ)": 8.28, "rev-vdW-DF2": 8.21, "RPBE": 6.32, "ωB97M-V": 9.14}, "agreement": "The 4 methods with dispersion agree on the sign, and span 0.93 eV, or 11% of r²SCAN+rVV10's value. RPBE, without dispersion, has the same sign as r²SCAN+rVV10."}, {"quantity": "energy to take up the last ligand from another reagent", "definition": "[the surface with 2 I on its Y atom and 2 F fewer] + SiI₄ → [the surface with 3 I on its Y atom and 3 F fewer] + SiFI₃", "eV": {"r²SCAN+rVV10": -0.2, "HSE06-D3(BJ)": -0.37, "rev-vdW-DF2": -0.07, "RPBE": 0.18, "ωB97M-V": -0.27}, "agreement": "The 4 methods with dispersion agree on the sign, and span 0.30 eV, or 150% of r²SCAN+rVV10's value. RPBE, without dispersion, has the opposite sign to r²SCAN+rVV10."}, {"quantity": "energy of the whole removal from this site by that reagent", "definition": "[the starting surface] + 3 SiI₄ → [the surface without its Y atom and 3 F] + YI₃ + 3 SiFI₃", "eV": {"r²SCAN+rVV10": 7.11, "HSE06-D3(BJ)": 7.16, "rev-vdW-DF2": 6.71, "RPBE": 4.87, "ωB97M-V": 7.42}, "agreement": "The 4 methods with dispersion agree on the sign, and span 0.71 eV, or 10% of r²SCAN+rVV10's value. RPBE, without dispersion, has the same sign as r²SCAN+rVV10."}], "notes": ["In the search for the surface with 2 I on its Y atom and 2 F fewer, the learned potential met a form 1.37 eV below its own lowest, in which a ligand was no longer bonded to the reacting atom, and which DFT didn't calculate. That form was passed over, so the state may be metastable.", "In the search for the surface with 3 I on its Y atom and 3 F fewer, the learned potential met a form 1.66 eV below its own lowest, in which a ligand was no longer bonded to the reacting atom, and which DFT didn't calculate. That form was passed over, so the state may be metastable."], "states": {"about": "All of these are r²SCAN+rVV10's, unless a key names another method. An atom's number is its place in the cell, and a bonded neighbour is any atom within about 1.3 times the sum of the covalent radii. A slab's gap and edges are those of the whole thin slab at its k-points, surface states and underside included, so they aren't the material's own. Where a molecule has no bound empty level, its LUMO is a state of its box. The dipole is the whole cell's, and is positive where its positive end is on top. Numbers differ from state to state. Positions are those of the reacting atom, its ligands and their bonded neighbours, or of the atoms around a vacancy, with the vacuum along +z.", "each": [{"state": "the starting surface", "formula": "Y₄₈O₆₆F₁₂", "bonded_neighbours_Å": {"Y102": "O86 2.19, O85 2.19, O84 2.19, F121 2.33, F123 2.33, F122 2.33"}, "bonds_that_tie_it_to_the_surface_Å": {"Y102": [2.19, 2.19, 2.19, 2.33, 2.33, 2.33]}, "bader_charges_e": {"Y102": 2.26}, "gap_eV": {"r²SCAN+rVV10": 4.25, "HSE06-D3(BJ)": 5.17}, "band_edges_from_the_vacuum_eV": {"r²SCAN+rVV10": {"highest_filled": -6.06, "lowest_empty": -1.8}, "HSE06-D3(BJ)": {"highest_filled": -6.75, "lowest_empty": -1.59}}, "dipole_e_Å": 0.07, "positions_Å": "O84 9.13 14.06 12.33; O85 7.61 10.98 12.33; O86 5.71 13.84 12.33; Y102 7.48 12.96 13.26; F121 7.43 14.99 14.40; F122 9.27 11.99 14.40; F123 5.75 11.90 14.40"}, {"state": "the surface with 2 I on its Y atom and 2 F fewer", "formula": "Y₄₈O₆₆I₂F₁₀", "bonded_neighbours_Å": {"Y102": "O84 2.16, O85 2.16, O86 2.18, F121 2.32, I125 3.23, I126 3.25"}, "bonds_that_tie_it_to_the_surface_Å": {"Y102": [2.16, 2.16, 2.18, 2.32]}, "ligands'_bonds_to_metal_atoms_Å": ["I: I125–Y99 3.13, I125–Y102 3.23, I125–Y109 3.19", "I: I126–Y101 3.22, I126–Y102 3.25, I126–Y111 3.10"], "rise_from_its_starting_place_Å": 0.04, "bader_charges_e": {"Y102": 2.14, "I125": -0.72, "I126": -0.72, "sum over the ligands": -1.45}, "gap_eV": {"r²SCAN+rVV10": 4.27, "HSE06-D3(BJ)": 5.02}, "dipole_e_Å": -0.32}, {"state": "the surface with 3 I on its Y atom and 3 F fewer", "formula": "Y₄₈O₆₆I₃F₉", "bonded_neighbours_Å": {"Y102": "O86 2.15, O85 2.15, O84 2.15, I124 3.28, I125 3.28, I126 3.28"}, "bonds_that_tie_it_to_the_surface_Å": {"Y102": [2.15, 2.15, 2.15]}, "ligands'_bonds_to_metal_atoms_Å": ["I: I124–Y99 3.14, I124–Y102 3.28, I124–Y109 3.12", "I: I125–Y101 3.14, I125–Y102 3.28, I125–Y111 3.12", "I: I126–Y100 3.14, I126–Y102 3.28, I126–Y110 3.12"], "rise_from_its_starting_place_Å": 0.09, "bader_charges_e": {"Y102": 2.09, "I124": -0.72, "I125": -0.72, "I126": -0.72, "sum over the ligands": -2.16}, "gap_eV": {"r²SCAN+rVV10": 4.25, "HSE06-D3(BJ)": 4.95}, "band_edges_from_the_vacuum_eV": {"r²SCAN+rVV10": {"highest_filled": -6.52, "lowest_empty": -2.27}, "HSE06-D3(BJ)": {"highest_filled": -7.0, "lowest_empty": -2.05}}, "dipole_e_Å": -0.48, "positions_Å": "O84 9.10 14.04 12.42; O85 7.61 11.02 12.42; O86 5.74 13.82 12.42; Y99 5.61 9.76 13.20; Y100 11.18 12.94 13.20; Y101 5.65 16.17 13.19; Y102 7.48 12.96 13.35; Y109 3.76 13.14 13.55; Y110 9.19 9.64 13.55; Y111 9.50 16.10 13.55; I124 5.54 11.71 15.67; I125 7.37 15.27 15.67; I126 9.54 11.90 15.67"}, {"state": "HI", "formula": "HI", "bonded_neighbours_Å": {"H1": "I2 1.61"}, "bader_charges_e": {"H1": -0.06, "I2": 0.06}}, {"state": "HF", "formula": "HF", "bonded_neighbours_Å": {"H1": "F2 0.92"}, "bader_charges_e": {"H1": 0.72, "F2": -0.72}}, {"state": "the surface without its Y atom and 3 F", "formula": "Y₄₇O₆₆F₉", "other_starts_relaxed_by_dft_lie_higher_by_eV": [0.17, 0.38, 0.61], "bonded_neighbours_Å": {"O85": "Y109 2.07, Y61 2.15, Y99 2.30", "O84": "Y110 2.07, Y59 2.15, Y100 2.30", "O86": "Y108 2.07, Y60 2.15, Y101 2.31", "F121": "Y109 2.23, Y100 2.24", "F122": "Y108 2.23, Y99 2.24", "F120": "Y110 2.23, Y101 2.24", "Y110": "O84 2.07, O117 2.23, O88 2.24, O92 2.28, F120 2.23", "Y108": "O86 2.07, O119 2.23, O89 2.23, O90 2.28, F122 2.23"}, "gap_eV": {"r²SCAN+rVV10": 3.64, "HSE06-D3(BJ)": 4.48}, "dipole_e_Å": 0.29, "positions_Å": "O84 9.35 14.15 12.23; O85 7.58 10.74 12.23; O86 5.52 13.98 12.23; Y108 4.05 13.18 13.46; Y110 9.39 15.81 13.46; F120 7.50 15.48 14.60; F121 9.66 11.68 14.60; F122 5.29 11.71 14.60"}, {"state": "YI₃", "formula": "YI₃", "bonded_neighbours_Å": {"Y1": "I3 2.80, I4 2.80, I2 2.80"}, "bader_charges_e": {"Y1": 1.97, "I2": -0.66, "I3": -0.66, "I4": -0.66}, "homo_lumo_gap_eV": {"r²SCAN+rVV10": 3.49, "HSE06-D3(BJ)": 4.02}, "positions_Å": "Y1 8.07 8.14 8.12; I2 10.75 8.42 7.36; I3 6.26 6.86 6.40; I4 7.19 9.14 10.59"}, {"state": "YF₃", "formula": "YF₃", "bonded_neighbours_Å": {"Y1": "F2 1.99, F4 1.99, F3 1.99"}, "bader_charges_e": {"Y1": 2.32, "F4": -0.77}}, {"state": "SiI₄", "formula": "SiI₄", "bonded_neighbours_Å": {"Si1": "I5 2.44, I3 2.44, I2 2.44, I4 2.44"}, "bader_charges_e": {"Si1": 2.04, "I5": -0.51}}, {"state": "SiFI₃", "formula": "SiI₃F", "bonded_neighbours_Å": {"Si1": "F2 1.58, I5 2.42, I3 2.42, I4 2.42"}, "bader_charges_e": {"Si1": 2.5, "F2": -0.87, "I5": -0.54}}]}, "run_times": ["r²SCAN+rVV10 relaxation in our DFT code, with the learned potential PET-MAD choosing the steps, 9 runs (122 to 126 atoms): 54 to 110 s each on 16 vCPUs (AMD EPYC, AMD EPYC 9755, Intel Xeon).", "r²SCAN+rVV10 single point in our DFT code, with a search for lower electronic states, 9 runs (122 to 126 atoms): 121 to 283 s each on 16 vCPUs (AMD EPYC, AMD EPYC 9755, Intel Xeon, Intel Xeon 6975P-C).", "search for low forms with the learned potential PET-MAD and D3(BJ), 9 runs (122 to 126 atoms): 808 to 2,881 s each on 16 vCPUs (AMD EPYC, Intel Xeon).", "search for low forms with the learned potential PET-MAD and D3(BJ) (126 atoms): 2,419 s on 32 vCPUs (AMD EPYC).", "rev-vdW-DF2 single point in our DFT code, with a search for lower electronic states, 4 runs (122 to 126 atoms): 57 to 161 s each on 16 vCPUs (AMD EPYC, AMD EPYC 9755, Intel Xeon 6975P-C).", "RPBE single point in our DFT code, with a search for lower electronic states, 4 runs (122 to 126 atoms): 70 to 110 s each on 16 vCPUs (AMD EPYC, AMD EPYC 9755, Intel Xeon, Intel Xeon 6975P-C).", "HSE06-D3(BJ) single point in our DFT code, with a search for lower electronic states (126 atoms): 28 s on one H200.", "ωB97M-V single point in our DFT code, with a search for lower electronic states (126 atoms): 46 s on one H200.", "HSE06-D3(BJ) single point in our DFT code, with a search for lower electronic states (126 atoms): 995 s on 16 vCPUs (AMD EPYC 9755).", "ωB97M-V single point in our DFT code, with a search for lower electronic states (126 atoms): 2,019 s on 16 vCPUs (AMD EPYC).", "HSE06-D3(BJ) single point in our DFT code, with a search for lower electronic states, 2 runs (122 to 126 atoms): 22 to 23 s each on one H100.", "ωB97M-V single point in our DFT code, with a search for lower electronic states, 2 runs (122 to 126 atoms): 52 to 58 s each on one H100.", "search for a molecule's low forms with the learned potential OrbMol-v2, 6 runs (2 to 5 atoms): 9 to 16 s each on 8 vCPUs (AMD EPYC, Intel Xeon).", "r²SCAN+rVV10 relaxation of a molecule in our DFT code, with the learned potential OrbMol-v2 choosing the steps, 6 runs (2 to 5 atoms): 12 to 32 s each on 16 vCPUs (AMD EPYC, Intel Xeon).", "r²SCAN+rVV10 single point of a molecule in our DFT code, with a search for lower electronic states, 6 runs (2 to 5 atoms): 32 to 63 s each on 8 vCPUs (AMD EPYC, AMD EPYC 9755).", "rev-vdW-DF2 single point of a molecule in our DFT code, with a search for lower electronic states, 6 runs (2 to 5 atoms): 18 to 32 s each on 8 vCPUs (AMD EPYC, AMD EPYC 9755).", "RPBE single point of a molecule in our DFT code, with a search for lower electronic states, 6 runs (2 to 5 atoms): 9 to 57 s each on 8 vCPUs (AMD EPYC, Intel Xeon).", "HSE06-D3(BJ) single point of a molecule in our DFT code, with a search for lower electronic states, 3 runs (2 to 4 atoms): 19 to 25 s each on 8 vCPUs (AMD EPYC).", "ωB97M-V single point of a molecule in our DFT code, with a search for lower electronic states, 3 runs (2 to 4 atoms): 66 to 103 s each on 8 vCPUs (AMD EPYC).", "HSE06-D3(BJ) single point of a molecule in our DFT code, with a search for lower electronic states (4 atoms): 10 s on one H100.", "ωB97M-V single point of a molecule in our DFT code, with a search for lower electronic states (4 atoms): 14 s on one H100.", "HSE06-D3(BJ) single point of a molecule in our DFT code, with a search for lower electronic states, 2 runs (5 atoms): 11 to 17 s each on one H200.", "ωB97M-V single point of a molecule in our DFT code, with a search for lower electronic states, 2 runs (5 atoms): 18 to 20 s each on one H200."]}